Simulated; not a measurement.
{"formula": "Sc2TiCu", "space_group": "P4/mmm", "property": "relaxed structure and formation energy", "method": {"name": "r²SCAN", "program": "dft", "known_error": "On alloys and other crystals with few anions or none in our tests, it missed measured formation enthalpies by 0.05 eV per atom and volumes by 1.5% on average. Its competing phases and elements may have used any of our builds. Put on one zero, their energies agreed within 0.13 meV per atom in nine of ten, but about one magnetic run in fifty ended in another state."}, "notes": ["A learned potential took the relaxation's first steps, and DFT finished it. No distortion of lower symmetry was looked for, except any that an order of spins or orbitals brings, so the crystal may be unstable against one.", "The hull is built from a list of measured and predicted phases of these elements, in the same method. Most of those were relaxed by a learned potential and then loosely by DFT, which in a few left the potential's cell as it was.", "In our tests the cohesive energies of 22 transition metals missed by 0.4 eV per atom on average, and a compound carries its elements' errors in proportion.", "The states at the Fermi level are averaged over about 0.1 eV.", "The formation energy is relative to hcp Sc (ferromagnetic in r²SCAN, unlike the real metal; the moments lower that metal by about 40 meV per Sc atom), ω-Ti (lower in r²SCAN than its usual form) and fcc Cu.", "Our list of phases has no other structure of this formula, so none was compared.", "r²SCAN can give a metal moments that are too large, or that the real one lacks, and can choose the wrong order."], "structure": {"cell": {"a": 3.162, "c": 7.662}, "sites": [["Sc", "2g", 0, 0, 0.2789], ["Ti", "1c", 0.5, 0.5, 0], ["Cu", "1d", 0.5, 0.5, 0.5]], "relaxed_in": "r²SCAN", "before_relaxation": {"source": "a calculated one from the Alexandria database", "space_group": "P4/mmm", "cell": {"a": 3.125, "c": 7.768}, "sites": [["Sc", "2g", 0, 0, 0.2715], ["Ti", "1c", 0.5, 0.5, 0], ["Cu", "1d", 0.5, 0.5, 0.5]]}}, "values": {"formation_energy_eV_per_atom": -0.056, "energy_above_hull_meV_per_atom": 98, "cohesive_energy_eV_per_atom": 4.21, "band_gap_eV": 0.0, "states_at_fermi_level_per_eV_per_atom": 1.01, "unenhanced_sommerfeld_coefficient_mJ_per_K2_per_mol_of_atoms": 2.37, "density_g_per_cm3": 4.36, "volume_Å3_per_atom": 19.16, "magnetic_order": "antiferromagnetic", "kind_of_order_is_decided_in_this_method": true, "net_moment_μB_per_formula_unit": 0.0, "dimensions_of_bonding": 3, "is_polar": false, "nearest_neighbours_Å": {"Sc–Cu": 2.81, "Sc–Ti": 3.09}, "neighbours": {"Sc": "4 Cu at 2.81 Å, 4 Ti at 3.09 Å and 5 Sc (4 at 3.16 and 1 at 3.39 Å)", "Ti": "8 Sc at 3.09 Å and 4 Ti at 3.16 Å [cuboctahedron]", "Cu": "8 Sc at 2.81 Å and 4 Cu at 3.16 Å [distorted cuboctahedron]"}, "shortest_distances_of_other_pairs_Å": {"Ti–Cu": 3.83}, "lowest_mixture_of_other_formulas": [{"formula": "Sc2Cu", "space_group": "Pnma", "share_of_atoms": 0.75, "formation_energy_eV_per_atom": -0.205, "structure_is_by_analogy": true}, {"formula": "Ti", "share_of_atoms": 0.25}], "energy_above_that_mixture_meV_per_atom": 98}, "run_times": {"relaxation_and_ground_state": ["The learned potential PET-MAD, first guess at the structure, which DFT may not use (4 atoms): 10 s on 4 vCPUs (Intel Xeon).", "r²SCAN single point, 15 runs: from 7 s (4 atoms, 147 k-points, spin-polarised) to 40 s (8 atoms, 400 k-points, spin-polarised, light settings) on 4 vCPUs (Intel Xeon), summing to 5.3 min.", "r²SCAN relaxation, 3 runs (4 atoms, 486 k-points): from 12 s (5 steps) to 34 s (spin-polarised, 6 steps) on 4 vCPUs (Intel Xeon), summing to 73 s.", "r²SCAN relaxation, 2 runs: 6 s (4 atoms, 2,700 k-points, 4 steps) and 19 s (8 atoms, 294 k-points, spin-polarised, 6 steps) on 16 vCPUs.", "r²SCAN single point with band energies (8 atoms, 576 k-points, bands at 160 k-points, spin-polarised): 11 s on 16 vCPUs (AMD EPYC).", "Together these used 36 vCPU-minutes."]}}